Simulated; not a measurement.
{"formula": "Rb2Hg2UBr6", "space_group": "C2/m", "property": "orbital make-up of the electronic states", "method": {"name": "r²SCAN+rVV10, with Löwdin's projections of the states", "program": "our DFT code", "known_error": "In our tests on 61 crystals, our DFT code and VASP agreed within 0.05 eV on a centre and 1 point on a share nine times in ten, but another choice of orbitals often changes a share by 10 to 60% of itself, and typically moves a centre by 0.1 eV, or by 0.3 for an early metal's d and 0.7 for a metal's p."}, "notes": ["Our DFT code projects the states on free atoms' orbitals, made orthogonal by Löwdin's method, and our own script averages over energy, so counts and shares are approximate.", "A shell's centre is the mean energy of the middle 80% of its filled states, over all its element's atoms, and its marks are the means around their 10% and 90% points. Its count includes its share of the bonds, so a formally empty shell has one too.", "Energies are from the valence-band top, and states are counted down to −12 eV, or −17 for Rb 4p, Hg 5d, U 6d and Br 4p. A shell may have gaps between its marks, so its centre is a mean and needn't be a level. Weight in a distant band can pull a mark far out, and the centre too.", "In reality the 5f states of U are much changed by spin–orbit coupling and by correlation, which are left out, so their figures are only a rough guide.", "The shares of the highest filled and the lowest empty state are means over any states that are degenerate with them. Those within 0.3 eV can differ, since a flatter band nearby can outweigh that state.", "The rest of the states lies in shells that aren't named, such as most elements' outer s, or in no orbital, as between the atoms. Most metals' empty p shells aren't projected on, so their neighbours' counts and shares take in part of that weight.", "The d shell of U is wide enough to take in part of the neighbours' states, so its weight in the filled states can be too high.", "These states are calculated without spin–orbit coupling, which would split Br 4p, Hg 5d and Rb 4p.", "The remaining notes are on the crystal's structure and ground state.", "A partly filled 5f shell has several states in r²SCAN, and a calculation can end in one that is up to 0.1 eV per atom above the lowest, with another gap and another ranking of the magnetic orders.", "The ground state's moments on uranium are the spins alone, without the orbital moments that spin–orbit coupling brings. The real moments on uranium, and their order, may be quite different, or they may vanish.", "r²SCAN puts the filled 5f levels of uranium too high and the empty ones too low, so the real gap may be much wider than r²SCAN's, as it was by 1.5 to 2 eV in our tests of three dioxides.", "With spin–orbit coupling a gap in r²SCAN+rVV10 is usually too narrow, so it needn't be nearer the real one than the gap without.", "r²SCAN+rVV10 can choose the wrong magnetic order, or give one to a crystal that really has none."], "caution": "The crystal's structure or ground state is in some doubt; see the notes after the results.", "values": {"filled_shells": {"Rb 4p": {"electrons_per_atom": 6.0, "centre_eV": -10.78, "lower_mark_eV": -10.8, "upper_mark_eV": -10.7}, "Hg 5d": {"electrons_per_atom": 10.0, "centre_eV": -4.88, "lower_mark_eV": -5.0, "upper_mark_eV": -4.8}, "U 6d": {"electrons_per_atom": 2.2, "centre_eV": null, "lower_mark_eV": null, "upper_mark_eV": -2.5}, "U 5f": {"electrons_per_atom": 2.9, "centre_eV": -0.72, "lower_mark_eV": -2.5, "upper_mark_eV": 0.0}, "Br 4p": {"electrons_per_atom": 5.4, "centre_eV": -2.61, "lower_mark_eV": -3.6, "upper_mark_eV": -1.7}}, "shares_within_0.3_eV_of_the_valence_band_top_percent": {"U 5f": 87, "Br 4p": 11, "the rest": 3}, "shares_within_0.3_eV_of_the_conduction_band_bottom_percent": {"U 5f": 83, "Br 4p": 14, "the rest": 3}, "shares_of_the_highest_filled_state_percent": {"U 5f": 88, "Br 4p": 11, "the rest": 1}, "shares_of_the_lowest_empty_state_percent": {"U 5f": 85, "Br 4p": 12, "the rest": 3}}, "structure": {"cell": {"a": 7.904, "b": 15.684, "c": 7.746, "beta": 119.18}, "sites": [["Rb", "4g", 0, 0.3222, 0], ["Hg", "4h", 0, 0.189, 0.5], ["U", "2a", 0, 0, 0], ["Br", "4i", 0.2005, 0, 0.7864], ["Br", "8j", 0.2486, 0.127, 0.2416]], "relaxed_in": "r²SCAN+rVV10", "starting_structure": "a calculated one from the Alexandria database"}, "ground_state": {"method": "r²SCAN+rVV10", "program": "our DFT code", "energy_above_hull_meV_per_atom": 123, "magnetic_order": "antiferromagnetic", "kind_of_order_is_decided_in_this_method": false}, "notes_on_the_results": {"notes": ["Part of U 6d lies far down, among the s bands, which pull its lower mark down to −14.8 eV, and can pull its centre too, which comes out at −4.92 eV, so neither is given as a value.", "The highest energy at which Rb 4p holds most of the states is −10.70 eV, and the next band begins 5.70 eV above that.", "The remaining notes are on the crystal's structure and ground state.", "The crystal's relaxation moved far from the starting structure.", "The crystal's strongest bonds, judged by their lengths, formed layers before its relaxation, and now form a three-dimensional network.", "The magnetic order is undecided, since the lowest states are too close to rank with confidence. The spins lie 7.7 Å or more apart and hardly couple, so they would be paramagnetic at all but the lowest temperatures."]}, "run_times": {"this_property": ["Our DFT code, r²SCAN+rVV10 single point with density of states (22 atoms, 48 k-points, 256-point k-mesh for the density of states, spin-polarised): 4.5 min on 16 vCPUs (Intel Xeon)."]}}